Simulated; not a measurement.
{"formula": "Sb2Se3", "space_group": "Pnma", "property": "a dopant's or impurity's charge states, levels and formation energy", "of": {"defect": "interstitial Co"}, "series": ["Guests between the atoms in Sb2Se3 (Pnma)", "Co between the atoms in different crystals"], "results": {"r²SCAN+rVV10": {"method": {"name": "r²SCAN+rVV10 supercell at one k-point, searched from several starting structures in PBEsol, corrected for its size, and set against HSE06's band edges, with the energies of the states that are stable or nearly so from a larger supercell of 120 atoms at four k-points", "program": "VASP 6.6.1 for the supercells and the alignment of the band edges, and our DFT code for the host's permittivities, gap in HSE06 and competing phases, with our own scripts for the search, the relaxations and the size correction", "known_error": "As it's run here, against 10 measured levels of interstitials (all in Si or Ge), this method was 0.08 eV off on average, or 7% of the gap (18% at worst), where guessing mid-gap is 27% off. Any that it didn't find in the gap (2) count as at its edge. That passed our mark. The tests of the method as it's run here weren't blind: the calculation, and our rules for which values count, were refined after results on those cases had been seen, though nothing was fitted to them. Formation energies were checked only for 8 interstitial 3d metals in Si, and were 0.43 eV (16%) from measured ones on average, and mostly too low.", "formation_energies": "They are VASP's, all lowered by 0.03 eV, which is our DFT code's difference from it on single points at a charge of +1, each with its own elements. That is because VASP's PAW files here are lighter."}, "values": {"host_band_gap_in_HSE06_eV": 1.41, "stable_charges": [3, 2, 1, -1, -2, -3], "further_charges_may_be_stable": true, "transition_levels": [{"charges": "+3/+2", "above_valence_band_eV": 0.2, "below_conduction_band_eV": 1.21}, {"charges": "+2/+1", "above_valence_band_eV": 0.57, "below_conduction_band_eV": 0.84}, {"charges": "+1/-1", "above_valence_band_eV": 1.07, "below_conduction_band_eV": 0.34}, {"charges": "-1/-2", "above_valence_band_eV": 1.15, "below_conduction_band_eV": 0.26}, {"charges": "-2/-3", "above_valence_band_eV": 1.18, "below_conduction_band_eV": 0.23}], "formation_energy_with_fermi_level_at_valence_band_top_eV": {"+3": -0.45, "+2": -0.24, "+1": 0.32, "0": 1.47, "-1": 2.47, "-2": 3.62, "-3": 4.81}, "formation_energy_with_fermi_level_in_mid_gap_eV": 1.03, "growth_for_these_energies": {"favours_the_defect": "most", "chemical_potentials_from_elements_at_0_K_eV": {"Co": -0.45}, "in_equilibrium_with": ["solid CoSbSe (structure by analogy)", "solid CoSe₂ from the Materials Project"]}, "unpaired_electrons": {"+3": 0, "+2": null, "+1": 2, "-1": null, "-2": 1, "-3": 0}, "capture_of_a_carrier": {"check_of_the_relaxation_energy": {"method": "r²SCAN+rVV10 in VASP, on its own structures, corrected for each cell's size", "in_the_first_supercell_at_one_k_point_eV": 0.22, "in_120_atoms_with_four_k_points_eV": 0.22}, "charge_before": 2, "captures": "electron", "zero_phonon_line_eV": 0.84, "relaxation_energy_eV": 0.22, "mean_phonon_energy_meV": 16, "huang_rhys_factor": null, "classical_barrier_to_nonradiative_capture_eV": 0.43, "emission_peak_if_radiative_eV": 0.62, "emission_width_at_300_K_eV": 0.26}}, "bader_charges": {"method": "Bader's partition of r²SCAN+rVV10's density in our DFT code, on VASP's structures and spins, in units of e. They are usually much smaller than formal charges.", "by_the_cell's_charge": {"+3": {"guest": 0.54, "nearest_neighbours": [{"element": "Sb", "count": 1, "mean_charge": 0.98, "in_the_perfect_crystal": 1.0}, {"element": "Se", "count": 5, "mean_charge": -0.6, "in_the_perfect_crystal": -0.68}]}, "+2": {"guest": 0.77, "nearest_neighbours": [{"element": "Sb", "count": 1, "mean_charge": 0.88, "in_the_perfect_crystal": 1.0}, {"element": "Se", "count": 5, "mean_charge": -0.69, "in_the_perfect_crystal": -0.68}]}, "+1": {"guest": 0.48, "nearest_neighbours": [{"element": "Sb", "count": 2, "mean_charge": 0.93, "in_the_perfect_crystal": 1.01}, {"element": "Se", "count": 3, "mean_charge": -0.69, "in_the_perfect_crystal": -0.68}]}, "−1": {"guest": 0.41, "nearest_neighbours": [{"element": "Sb", "count": 2, "mean_charge": 0.69, "in_the_perfect_crystal": 1.01}, {"element": "Se", "count": 3, "mean_charge": -0.69, "in_the_perfect_crystal": -0.67}]}, "−2": {"guest": 0.28, "nearest_neighbours": [{"element": "Sb", "count": 2, "mean_charge": 0.69, "in_the_perfect_crystal": 1.01}, {"element": "Se", "count": 3, "mean_charge": -0.68, "in_the_perfect_crystal": -0.67}]}, "−3": {"guest": -0.06, "nearest_neighbours": [{"element": "Sb", "count": 3, "mean_charge": 0.73, "in_the_perfect_crystal": 1.01}, {"element": "Se", "count": 3, "mean_charge": -0.67, "in_the_perfect_crystal": -0.66}]}}}, "second_code": {"method": "Our DFT code repeated the stable states in r²SCAN+rVV10 as single points on VASP's structures and spins, with its own PAW files and its own energies of the elements. It then searched each for a lower electronic state, with the spin free and the atoms held. The structures, the band edges, any change in a larger supercell and any hydrogen-like estimate are taken from the first calculation, so those aren't checked.", "levels_above_valence_band": {"(+3/+2)": {"VASP_eV": 0.2, "dft_eV": 0.17, "difference_as_percent_of_the_gap": -2.3}, "(+2/+1)": {"VASP_eV": 0.57, "dft_eV": 0.59, "difference_as_percent_of_the_gap": 1.3}, "(+1/−1)": {"VASP_eV": 1.07, "dft_eV": 1.09, "difference_as_percent_of_the_gap": 1.1}, "(−1/−2)": {"VASP_eV": 1.15, "dft_eV": 1.21, "difference_as_percent_of_the_gap": 4.0}, "(−2/−3)": {"VASP_eV": 1.18, "dft_eV": 1.19, "difference_as_percent_of_the_gap": 0.2}}, "formation_energy_from_the_elements_in_mid_gap": {"VASP_eV": 0.61, "dft_eV": 0.58, "difference_as_percent": -5.0}, "search_by_charge": {"+3": "It found no state more than 0.05 eV lower.", "+2": "It found no state more than 0.05 eV lower.", "+1": "It found no state more than 0.05 eV lower.", "−1": "It found no state more than 0.05 eV lower.", "−2": "It found no state more than 0.05 eV lower.", "−3": "It found no state more than 0.05 eV lower."}}, "g0w0": {"method": "Our DFT code ran G₀W₀ from r²SCAN, without spin–orbit coupling, on the host's own cell, with a k-mesh of 4×2×2, and on the defect's closed shells, with the supercell's 60 sites and one k-point. A closed shell's quasiparticle gives the level with the atoms held, and our own code corrects that for the cell's size, taking its charge as a point. VASP's energy of the relaxation that follows is added where an electron leaves, and subtracted where one arrives. A level that takes several electrons at once is the mean of its steps. These levels weren't converged in the cell's size or checked against measurements, and a d or f level can depend strongly on the functional from which G₀W₀ starts.", "host's_gap_eV": 1.41, "levels": {"(−2/−3)": {"r²SCAN+rVV10's_level_as_percent_of_HSE06's_gap": 84, "G₀W₀'s_level_above_its_valence_band_eV": 1.13, "as_percent_of_its_gap": 80, "steps": [{"from_charge": -3, "to_charge": -2, "G₀W₀'s_level_with_the_atoms_held_eV": 0.56, "r²SCAN+rVV10's_relaxation_energy_eV": 0.6, "change_in_a_larger_supercell_eV": -0.03}]}}}}, "HSE06": {"method": {"name": "HSE06 supercell at one k-point, with the atoms relaxed from where r²SCAN+rVV10 left them after a search in PBEsol, and also from where the other hybrid did, and corrected for its size, with r²SCAN+rVV10's changes of energy in a larger supercell of 120 atoms at four k-points", "program": "Our DFT code, after the semilocal runs in VASP 6.6.1, with our own scripts for the search, the relaxations and the size correction", "known_error": "As it's run here, against 9 measured levels of interstitials (all in Si or Ge), this method was 0.13 eV off on average, or 12% of the gap (28% at worst), where guessing mid-gap is 26% off. Any that it didn't find in the gap (2) count as at its edge. That missed our pass mark, since it lacked over a fifth of the levels. It gave no value for 1 more. The tests of the method as it's run here weren't blind: the calculation, and our rules for which values count, were refined after results on those cases had been seen, though nothing was fitted to them."}, "values": {"host_band_gap_eV": 1.44, "stable_charges": [2, 1, 0, -1], "transition_levels": [{"charges": "+2/+1", "above_valence_band_eV": 0.88, "below_conduction_band_eV": 0.56}, {"charges": "+1/0", "above_valence_band_eV": 1.07, "below_conduction_band_eV": 0.37}, {"charges": "0/-1", "above_valence_band_eV": 1.27, "below_conduction_band_eV": 0.18}], "capture_of_a_carrier": {"check_of_the_relaxation_energy": {"method": "r²SCAN+rVV10 in VASP, on its own structures, corrected for each cell's size", "in_the_first_supercell_at_one_k_point_eV": 0.28, "in_120_atoms_with_four_k_points_eV": 0.26}, "charge_before": 1, "captures": "hole", "zero_phonon_line_eV": 0.88, "relaxation_energy_eV": 0.47, "mean_phonon_energy_meV": 13, "huang_rhys_factor": 37.3, "classical_barrier_to_nonradiative_capture_eV": 0.09, "emission_peak_if_radiative_eV": 0.42, "emission_width_at_300_K_eV": 0.37}}}, "DD-RSH-CAM": {"method": {"name": "DD-RSH-CAM supercell at one k-point, with the atoms relaxed from where r²SCAN+rVV10 left them after a search in PBEsol, and also from where the other hybrid did, and corrected for its size, with r²SCAN+rVV10's changes of energy in a larger supercell of 120 atoms at four k-points", "program": "Our DFT code, after the semilocal runs in VASP 6.6.1, with our own scripts for the search, the relaxations and the size correction", "known_error": "As it's run here, against 9 measured levels of interstitials (all in Si or Ge), this method was 0.23 eV off on average, or 20% of the gap (54% at worst), and mostly too high, where guessing mid-gap is 26% off. Any that it didn't find in the gap (2) count as at its edge. That missed our pass mark, since it lacked over a fifth of the levels. It gave no value for 1 more. The tests of the method as it's run here weren't blind: the calculation, and our rules for which values count, were refined after results on those cases had been seen, though nothing was fitted to them."}, "values": {"host_band_gap_eV": 1.37, "stable_charges": null, "transition_levels": [{"charges": "+2/0", "above_valence_band_eV": null, "below_conduction_band_eV": null}, {"charges": "0/-2", "above_valence_band_eV": null, "below_conduction_band_eV": null}]}}}, "agreement": "The functionals r²SCAN+rVV10 and HSE06 agree that this defect can turn positive (a donor level) or negative (an acceptor level), but not on its charges: in r²SCAN+rVV10 it is stable at a charge of +3, +2, +1, −1, −2 and −3; in HSE06 at +2, +1, 0 and −1. A level counts here however deep it is, and needn't dope the crystal. Further charges may be stable in r²SCAN+rVV10. The defect has no settled list of charges in DD-RSH-CAM. The one level that can be compared is (+2/+1): r²SCAN+rVV10 and HSE06 put it 40% and 61% of the way up their gaps, and differ by 21% of the gap. Levels that aren't settled in DD-RSH-CAM are left out of this comparison, and may differ more. These results aren't independent: the hybrids start from r²SCAN+rVV10's structures and spins, or from each other's, and try no other charge, and r²SCAN+rVV10 takes HSE06's band edges. At a charge of +1 the two hybrids ended in different structures. Each tried the other's only where its notes say so, and no value of r²SCAN+rVV10's comes from either. At a charge of +3 their spins differ, with a net moment of 0 μB in r²SCAN+rVV10, 2 μB in HSE06 and 0 μB in DD-RSH-CAM. At a charge of −2 their spins differ, with a net moment of 1 μB in r²SCAN+rVV10, 3 μB in HSE06 and 3 μB in DD-RSH-CAM. At a charge of −3 their spins differ, with a net moment of 0 μB in r²SCAN+rVV10, 0 μB in HSE06 and 2 μB in DD-RSH-CAM.", "formation_energy_from_the_elements_in_mid_gap": {"about": "The guest comes from its element at 0 K, and any atom that it replaces returns to its own, so no compound limits their chemical potentials. The Fermi level is in the middle of HSE06's gap, and each method has its own lowest charge there. The elements have r²SCAN's structures and magnetic orders in each method, but for weak moments and moves worth under 0.05 eV, and any change that r²SCAN found in a larger supercell is added in each. Unless it's noted otherwise, the r²SCAN and rev-vdW-DF2 values are VASP's, shifted by our DFT code's difference from it on single points in r²SCAN. The HSE06 value comes from the same code and supercells as its levels, with no dispersion forces. The rev-vdW-DF2 value comes from single points in VASP on r²SCAN's structures and spins, at each charge within 0.5 eV of the lowest in r²SCAN. HSE06's and rev-vdW-DF2's formation energies haven't been checked against measurements. The charge in mid-gap is +1 in r²SCAN+rVV10, +2 in HSE06, +1 in rev-vdW-DF2. HSE06's value rests on elemental Co, and a hybrid is poorly suited to a magnetic metal.", "r²SCAN+rVV10": {"program": "VASP, shifted towards our DFT code", "charge": 1, "energy_eV": 0.58}, "HSE06": {"program": "our DFT code", "charge": 2, "energy_eV": -0.24, "by_charge_with_fermi_level_at_valence_band_top_eV": {"+2": -1.68, "+1": -0.8, "0": 0.28, "−1": 1.54}}, "rev-vdW-DF2": {"program": "VASP, shifted towards our DFT code", "charge": 1, "energy_eV": 0.98}, "agreement": {"on_the_sign": "they disagree", "spread_eV": 1.22, "spread_as_percent_of_the_mean_size": 203}}, "explaining_quantities": {"about": "These are for the first supercell, and the charges that came out stable, except those whose energy is only an estimate. Each functional relaxes from the last one's structure, and stops once it's predicted to gain under 8 meV more (16 in r²SCAN, after its first step), so distances may be a few hundredths of an Å off its own minimum, or still the last one's. One k-point can split bonds that should be equal, by as much as 6% for a soft centre in a narrow gap, and so a splitting of that size doesn't show a real distortion. A guest's move off its site may be false too. Orbitals are Kohn–Sham ones at the supercell's one k-point, which misses the band edges, and count from that functional's own valence-band top with no correction for the cell's charge, so they aren't transition levels. The nearest atoms needn't all be bonded.", "host_band_edges_on_r²SCAN+rVV10's_structure_with_the_mean_potentials_aligned": {"r²SCAN+rVV10": {"valence_band_top_eV": 0.0, "conduction_band_bottom_eV": 1.09}, "HSE06": {"valence_band_top_eV": -0.21, "conduction_band_bottom_eV": 1.21}}, "host_static_permittivity_in_r²SCAN_principal_values": [12.8, 101.4, 108.6], "r²SCAN+rVV10": {"moments_and_shares": "within VASP's atomic spheres", "by_charge": {"+3": {"nearest_atoms_Å": {"Sb": [2.43], "Se": [2.45, 2.48, 2.5, 2.51, 2.53]}, "largest_move_of_a_host_atom_Å": 0.69, "the_cell's_moment_μB": 0, "highest_filled_orbital": {"eV": -0.04, "percent_on_the_guest": 6}, "lowest_empty_orbital": {"eV": 0.78, "percent_on_the_guest": 56}}, "+2": {"is_settled": false, "nearest_atoms_Å": {"Se": [2.52, 2.56, 2.62, 2.7, 2.86], "Sb": [2.56]}, "largest_move_of_a_host_atom_Å": 0.68, "the_cell's_moment_μB": 3, "moment_on_the_guest_μB": 2.35, "highest_filled_orbital": {"eV": 0.0, "percent_on_the_guest": 8}, "lowest_empty_orbital": {"eV": 0.73, "percent_on_the_guest": 83}}, "+1": {"nearest_atoms_Å": {"Se": [2.36, 2.39, 2.39], "Sb": [2.58, 2.85]}, "largest_move_of_a_host_atom_Å": 0.2, "the_cell's_moment_μB": 2, "moment_on_the_guest_μB": 1.77, "highest_filled_orbital": {"eV": 0.24, "percent_on_the_guest": 62}, "lowest_empty_orbital": {"eV": 1.17, "percent_on_the_guest": 22}}, "-1": {"is_settled": false, "nearest_atoms_Å": {"Se": [2.33, 2.41, 2.47], "Sb": [2.52, 2.78]}, "largest_move_of_a_host_atom_Å": 1.35, "the_cell's_moment_μB": 2, "moment_on_the_guest_μB": 1.76, "highest_filled_orbital": {"eV": 0.62, "percent_on_the_guest": 23}, "lowest_empty_orbital": {"eV": 1.33, "percent_on_the_guest": 4}}, "-2": {"nearest_atoms_Å": {"Se": [2.31, 2.33, 2.34], "Sb": [2.49, 2.76]}, "largest_move_of_a_host_atom_Å": 1.14, "the_cell's_moment_μB": 1, "moment_on_the_guest_μB": 1.19, "highest_filled_orbital": {"eV": 0.68, "percent_on_the_guest": 51}, "lowest_empty_orbital": {"eV": 1.18, "percent_on_the_guest": 13}}, "-3": {"nearest_atoms_Å": {"Se": [2.31, 2.51, 2.57], "Sb": [2.44, 2.46, 2.51]}, "largest_move_of_a_host_atom_Å": 0.8, "the_cell's_moment_μB": 0, "highest_filled_orbital": {"eV": 0.35, "percent_on_the_guest": 49}, "lowest_empty_orbital": {"eV": 1.39, "percent_on_the_guest": 2}}}}, "HSE06": {"moments_and_shares": "Hirshfeld's and Voronoi's, in our DFT code", "by_charge": {"+2": {"nearest_atoms_Å": {"Se": [2.49, 2.57, 2.62, 2.76, 2.93], "Sb": [2.63]}, "largest_move_of_a_host_atom_Å": 0.69, "the_cell's_moment_μB": 3, "moment_on_the_guest_μB": 2.53, "highest_filled_orbital": {"eV": -0.06, "percent_on_the_guest": 2}, "lowest_empty_orbital": {"eV": 1.66, "percent_on_the_guest": 23}}, "+1": {"nearest_atoms_Å": {"Se": [2.39, 2.43, 2.43], "Sb": [2.62, 2.9]}, "largest_move_of_a_host_atom_Å": 0.19, "the_cell's_moment_μB": 2, "moment_on_the_guest_μB": 1.87, "highest_filled_orbital": {"eV": 0.06, "percent_on_the_guest": 33}, "lowest_empty_orbital": {"eV": 1.67, "percent_on_the_guest": 4}}, "0": {"nearest_atoms_Å": {"Se": [2.42, 2.44, 2.45], "Sb": [2.6]}, "largest_move_of_a_host_atom_Å": 1.73, "the_cell's_moment_μB": 3, "moment_on_the_guest_μB": 2.53, "highest_filled_orbital": {"eV": 0.22, "percent_on_the_guest": 10}, "lowest_empty_orbital": {"eV": 1.69, "percent_on_the_guest": 4}}, "-1": {"nearest_atoms_Å": {"Se": [2.37, 2.47, 2.54], "Sb": [2.57, 2.88]}, "largest_move_of_a_host_atom_Å": 1.47, "the_cell's_moment_μB": 2, "moment_on_the_guest_μB": 1.92, "highest_filled_orbital": {"eV": 0.57, "percent_on_the_guest": 13}, "lowest_empty_orbital": {"eV": 1.81, "percent_on_the_guest": 0}}}}, "DD-RSH-CAM": {"moments_and_shares": "Hirshfeld's and Voronoi's, in our DFT code", "by_charge": {"+2": {"is_settled": false, "nearest_atoms_Å": {"Se": [2.51, 2.61, 2.66, 2.82, 2.96], "Sb": [2.7]}, "largest_move_of_a_host_atom_Å": 0.71, "the_cell's_moment_μB": 3, "moment_on_the_guest_μB": 2.77, "highest_filled_orbital": {"eV": -0.09, "percent_on_the_guest": 1}, "lowest_empty_orbital": {"eV": 1.64, "percent_on_the_guest": 2}}, "0": {"is_settled": false, "nearest_atoms_Å": {"Se": [2.49, 2.5, 2.5], "Sb": [2.65]}, "largest_move_of_a_host_atom_Å": 1.81, "the_cell's_moment_μB": 3, "moment_on_the_guest_μB": 2.8, "highest_filled_orbital": {"eV": 0.15, "percent_on_the_guest": 8}, "lowest_empty_orbital": {"eV": 1.64, "percent_on_the_guest": 1}}, "-2": {"is_settled": false, "nearest_atoms_Å": {"Se": [2.46, 2.47, 2.55], "Sb": [2.64]}, "largest_move_of_a_host_atom_Å": 1.86, "the_cell's_moment_μB": 3, "moment_on_the_guest_μB": 2.78, "highest_filled_orbital": {"eV": 0.65, "percent_on_the_guest": 3}, "lowest_empty_orbital": {"eV": 1.67, "percent_on_the_guest": 1}}}}}, "structure": {"host": {"relaxed_in": "r²SCAN+rVV10", "relaxed_by": "our DFT code", "cell": {"a": 12.011, "b": 3.989, "c": 11.609}, "sites": [["Sb", "4c", 0.0304, 0.25, 0.171], ["Sb", "4c", 0.3552, 0.25, 0.9615], ["Se", "4c", 0.0531, 0.25, 0.6286], ["Se", "4c", 0.2104, 0.25, 0.3061], ["Se", "4c", 0.3721, 0.25, 0.5542]], "starting_structure": "a measured one from the Crystallography Open Database"}, "defect_in_r²SCAN+rVV10": {"supercell_vectors_Å": [[0.0, 0.0, -11.609], [0.0, -11.966, 0.0], [-12.011, 0.0, 0.0]], "the_16_nearest_atoms_from_the_guest_by_charge_Å": {"+3": [["Sb", 0.68, -0.01, -2.34], ["Se", -0.96, 0.03, 2.25], ["Se", 1.59, -1.86, 0.41], ["Se", 1.62, 1.87, 0.39], ["Se", -1.76, -1.69, -0.57], ["Se", -1.76, 1.72, -0.56], ["Sb", -3.26, 0.02, 0.84], ["Sb", 2.85, 0.03, 2.65], ["Se", -0.11, 2.04, -3.71], ["Se", -0.11, -2.06, -3.7], ["Se", 3.15, -0.01, -2.9], ["Sb", 0.73, 3.99, -1.66], ["Sb", 0.7, -4.07, -1.67], ["Sb", 4.04, -1.91, -0.7], ["Sb", 4.08, 1.92, -0.69], ["Se", -0.83, -3.92, 2.36]], "+2, not settled": [["Se", -1.16, 0.11, 2.24], ["Sb", 0.62, 0.03, -2.49], ["Se", 1.68, -1.92, 0.24], ["Se", 1.65, 2.03, 0.21], ["Se", -1.96, -1.72, -0.69], ["Se", -1.98, 1.95, -0.69], ["Sb", -3.37, 0.11, 0.69], ["Sb", 2.79, 0.08, 2.47], ["Se", 3.1, 0.05, -3.06], ["Se", -0.18, -2.01, -3.87], ["Se", -0.18, 2.1, -3.86], ["Sb", 0.65, -3.99, -1.84], ["Sb", 0.65, 4.07, -1.83], ["Se", -0.98, -3.85, 2.21], ["Sb", 4.06, -1.9, -0.89], ["Sb", 4.06, 2.03, -0.87]], "+1": [["Se", -2.03, -0.05, 1.2], ["Se", 0.9, 2.09, -0.75], ["Se", 0.89, -2.09, -0.75], ["Sb", 1.91, 0.02, 1.72], ["Sb", -0.29, -0.04, -2.83], ["Se", -3.0, 1.94, -1.71], ["Se", -3.0, -2.07, -1.72], ["Se", 4.05, 0.0, 0.01], ["Se", 0.02, -0.05, 4.15], ["Sb", -4.2, -0.07, -0.39], ["Sb", 3.3, -1.95, -1.81], ["Sb", 3.31, 1.97, -1.8], ["Se", 2.14, -0.01, -3.73], ["Se", -1.97, 3.93, 1.22], ["Sb", -2.75, 2.02, 3.1], ["Sb", -2.74, -2.12, 3.08]], "-1, not settled": [["Se", 0.84, -0.99, 1.94], ["Se", 1.74, 1.11, -1.25], ["Se", -1.29, -0.75, -1.97], ["Sb", -1.43, 1.93, 0.76], ["Sb", -0.43, -2.71, 0.44], ["Sb", 1.06, -0.83, -3.1], ["Se", 1.77, -2.83, -1.22], ["Se", 0.74, 3.2, 1.74], ["Se", -1.37, 3.19, -2.07], ["Se", -2.38, 1.11, 3.14], ["Sb", 1.07, 3.11, -2.94], ["Se", -4.37, 1.08, 0.06], ["Sb", -1.1, -0.94, 4.32], ["Sb", 3.49, 1.17, 2.8], ["Se", 4.54, -0.87, 0.88], ["Se", -2.35, -2.85, 2.93]], "-2": [["Se", 0.11, 2.14, 0.87], ["Se", -0.88, -0.07, -2.16], ["Se", 0.19, -2.21, 0.75], ["Sb", 2.38, 0.53, -0.49], ["Sb", -2.35, -0.06, 1.45], ["Se", 3.36, -0.1, 2.0], ["Se", -3.52, 1.93, -0.27], ["Sb", 2.03, 3.53, -0.32], ["Se", -3.52, -2.12, -0.3], ["Se", -1.71, 1.88, 3.43], ["Se", -1.67, -2.06, 3.43], ["Sb", -0.13, 1.9, -3.91], ["Sb", 1.5, -4.08, -0.52], ["Sb", 0.01, -2.06, -3.91], ["Sb", 2.02, 1.85, 3.48], ["Se", 2.45, -2.06, -3.06]], "-3": [["Se", 0.94, 0.01, 2.11], ["Sb", 1.54, 1.68, -0.87], ["Sb", 1.54, -1.71, -0.88], ["Se", -1.55, -1.97, 0.01], ["Sb", -1.8, 0.04, -1.75], ["Se", -1.58, 2.03, 0.01], ["Se", 3.22, -0.02, -2.03], ["Se", 0.19, -2.0, -3.31], ["Se", 0.18, 2.08, -3.3], ["Se", -2.85, 0.05, 2.77], ["Sb", -0.11, -2.01, 3.77], ["Sb", -0.1, 2.08, 3.77], ["Se", 1.0, -3.93, 1.87], ["Sb", 3.55, 0.0, 2.7], ["Se", 1.01, 4.0, 1.85], ["Sb", -3.94, -1.9, 1.27]]}}}, "notes": {"on all the methods": ["Charges from +4 to −3 were calculated, in a supercell of 60 atoms whose images lie 11.6 Å apart. There, at one mean-value k-point, away from Γ, VASP relaxed 304 defect structures with PBEsol, and then, with r²SCAN+rVV10, the best at each charge that the defect held. A relaxation stops, often at its first step in the second functional, once it is predicted to gain under 4 meV more in the first or 8 meV in the second (16 after its first step), and that gain is counted. One that runs out of steps may have up to 50 meV left. The size correction (after Kumagai and Oba) uses a static permittivity of 13 to 109 by axis. Of the structures in PBEsol, 192 began from random places, at charges of +4, +3, +2, +1, 0, −1, −2 and −3, and 62 of these came to no usable end. An earlier best structure at each such charge was also relaxed further in PBEsol, towards a tolerance of 0.2 meV. Where PBEsol left other forms near the best there, the lowest few were relaxed in r²SCAN+rVV10 too. Last, eleven in PBEsol began from the best structure of a nearby charge. That stage, with its finds carried to nearby charges, lowered the first supercell's own state by 0.58 eV at +1, 0.06 eV at −1 and 0.30 eV at −2. Since the first supercell's size can decide between close structures, six more of them, at charges of +3, +2, −1 and −3, were relaxed in r²SCAN+rVV10 in a larger one too. No clearly lower state came of that.", "Only its likeliest places and some random ones were calculated, so a lower one may have been missed.", "A guest that takes a host atom's site, and leaves that atom between the others, can count as this defect too, but the search often misses such forms. The values aren't compared with those of the two as separate defects, which may cost less.", "Only the nearest neighbours are listed, so longer bonds may be left out.", "Every value leaves out spin–orbit coupling, which in r²SCAN+rVV10 narrows the host's gap by 0.09 eV (8%).", "The host was relaxed with its symmetry kept. On a coarser k-mesh that both codes took, VASP's gap with the supercell's PAW files differs from our DFT code's in HSE06 by −0.030 eV (−2.1%), and in DD-RSH-CAM by −0.054 eV (−4.0%). The conduction-band bottom is set by our DFT code's gap, so depths below it from VASP's cells would change by as much against VASP's own.", "DD-RSH-CAM's share of exact exchange comes from the electronic permittivity in r²SCAN, and wasn't made self-consistent. Fitted to the screening in the random-phase approximation on r²SCAN's bands, its inverse range is 1.19 Å⁻¹.", "The search can still miss a lower structure. In 91 settled defects of a random sample, twelve further random starting structures at each charge that they held lowered the least energy at some Fermi level by over 0.1 eV in 11, in r²SCAN's first supercell. The median of those falls was 0.4 eV (17% of the gap), and the largest 1.9 eV. Counting unstable charges too, 27 of 424 states fell by over 0.1 eV. This record's search had one more round than was tested there, and how often that still misses a structure wasn't measured.", "At a charge of −1 and −2, the search's last stage replaced its earlier state, for a gain of under 0.5 eV. That earlier state could still be the lower in a larger supercell or a hybrid.", "To scale any error here, 0.1 eV is 7.1% of this crystal's gap in HSE06. The tests and other runs of ours that the methods' notes cite mostly used earlier builds of the programs."], "on r²SCAN+rVV10": ["At a charge of +3, HSE06's search found another spin lower, by up to 0.53 eV. That may not have been run or counted in r²SCAN, so its energy there may be too high, and a level wrong or missing.", "Aligned by the mean electrostatic potential, HSE06's valence-band top lies 0.21 eV below r²SCAN+rVV10's, and its conduction-band bottom 0.12 eV above r²SCAN+rVV10's, whose gap is 1.09 eV with the supercell's settings. Unless it is said below, a deep level stays put while those edges move, so its depth changes by that edge's shift.", "With r²SCAN+rVV10, VASP also relaxed the states that are stable or nearly so in a larger supercell, of 120 atoms whose images lie 16.7 Å apart, and corrected them likewise. That changed their energies by +0.28 eV at +3, +0.06 eV at +2, 0.00 eV at +1, +0.02 eV at 0, 0.00 eV at −1, +0.14 eV at −2 and +0.11 eV at −3. In that cell they and the perfect crystal were last relaxed with four k-points in place of one, which by itself changed their energies by up to 0.01 eV. The results include those changes, while the structures and the relaxation that follows a capture are the first cell's. Any other charge takes the change of the nearest one that was repeated. Counting from the valence-band top, the first cell alone gave (+3/+2) at 0.42 eV; (+2/+1) at 0.63 eV; (+1/−2) at 1.06 eV; (−2/−3) at 1.21 eV. A still larger cell might move (+3/+2) and (−1/−2) by up to as much again, either way.", "The level (+1/−1) takes more than one electron at once, but there the charge 0 lies 0.07 eV higher, so near that a negative U isn't shown.", "At a charge of +3, it has 1 Sb at 2.43 Å and 5 Se at 2.45 to 2.53 Å. At a charge of +2, with three unpaired electrons and 85% of the atoms' spin on one Co, it has 5 Se at 2.52 to 2.86 Å and 1 Sb at 2.56 Å. At a charge of +1, with two unpaired electrons and 89% of the atoms' spin on one Co, it has 3 Se at 2.36 to 2.39 Å and 2 Sb at 2.58 to 2.85 Å. At a charge of −1, with two unpaired electrons and 90% of the atoms' spin on one Co, it has 3 Se at 2.33 to 2.47 Å and 2 Sb at 2.52 to 2.78 Å, and one Sb atom has moved 1.3 Å away from it. At a charge of −2, with one unpaired electron and 83% of the atoms' spin on one Co, it has 3 Se at 2.33 Å and 2 Sb at 2.49 to 2.76 Å, and one Sb atom has moved 1.1 Å away from it.", "From its element at 0 K, whatever else that would form, it costs 0.45 eV less.", "At a charge of +2 the defect can capture an electron from the conduction-band bottom, which frees 0.84 eV. The atoms then move, by 14.8 amu^½ Å in mass-weighted distance, and give 0.22 eV to phonons, so the emission peaks at 0.62 eV. Of that relaxation, 0.04 eV is the correction for the cell's size, mostly for the ions' polarisation beyond it. The motion and its forces are only those within the cell. By the forces that set off that motion, the phonons' mean energy is 16 meV. That makes the band 0.14 eV wide at half its height in the cold, and 0.26 eV at 300 K. The two states' parabolas cross 0.43 eV up, which is the classical barrier to capture without light. Any error in HSE06's gap passes into these energies. Stiff modes rule the phonons' mean energy, and far softer ones the atoms' motion, so that Huang–Rhys factor can't be trusted. This isn't the light of a transition within Co's own d or f shells, which wasn't calculated. In our tests of an earlier version of this method in GaN, emission peaks were 0.15 to 0.9 eV too low, or 4 to 26% of its gap.", "Where Co has a partly filled d or f shell, its levels are less sure, since r²SCAN misplaces such a shell. The spin isn't settled, since in the first supercell, with one unpaired electron the charge of +2 lies only about 0.09 eV higher than with three; and with no unpaired electrons the charge of −1 lies only about 0.15 eV higher than with two. That near the valence-band top, and at so high a charge, (+3/+2) may not lie in the gap at all, given the error of the correction for the cell's size. That near the conduction-band bottom, and at so high a charge, (−1/−2) and (−2/−3) may not lie in the gap at all, given the error of the correction for the cell's size.", "These further numbers aren't settled. A state at a charge of +4 isn't counted, since a carrier is too loosely held for this method to be trusted on its energy. If it is counted, then by r²SCAN+rVV10's own states, at +4, +3, +2, +1, 0, −1, −2 and −3, (+4/+3) lies 0.08 eV above the valence-band top. A carrier in a wide orbital is counted from its band edge there, and moves with it from r²SCAN to HSE06. The energy of so spread a hole depends on the cell. At its one k-point, the perfect crystal's highest filled level lies 0.11 eV below the valence-band top.", "With the Fermi level less than 0.15 eV above the valence-band top its energy is below zero, so it would form until it had pushed the Fermi level back.", "The level (+3/+2) lies inside r²SCAN's own valence band, and would leave the gap if it moved with that edge to HSE06's. The charge −2 is stable by only 0.02 eV, which is within this method's error, so it may not be stable at all. Its structure at a charge of −3 isn't described here, and may differ by bonds that are broken or made.", "The chemical potentials rest on energies at 0 K in r²SCAN+rVV10, by our DFT code, of the elements, the host and any competing phases, each relaxed within its symmetry and searched for lower magnetic states in small cells. Those phases were picked from lists of known and predicted crystals by earlier calculations and learned potentials' estimates, so one may have been missed. Unmeasured cells that seem to be only the host with a little of the guest weren't counted.", "The potentials depend on a compound of which our lists have no measured structure. If it isn't really so stable, the defect would usually cost less."], "on HSE06": ["Our DFT code then relaxed the perfect cell and 15 of the defect's structures in HSE06, on the same lattice but without dispersion forces. The perfect cell's atoms moved by up to 0.03 Å, which gained 0.14 eV, and the defect's structures were given the same moves beforehand. The valence-band top and the gap of 1.44 eV are HSE06's by our DFT code for the crystal's own cell, whose atoms were relaxed likewise, but on a k-mesh and with its symmetry kept. That widened the gap by 0.03 eV.", "At each structure's end our DFT code searched for a lower electronic state, with the net spin free. The atoms were held in that search, so it can miss a state that is lower only once they have moved. At a charge of +3 the state that counts is that search's, with two unpaired electrons, and lies 0.53 eV below the state with no net spin from which the search began, which is part of its gain on relaxing. At a charge of −3 the state that counts is that search's, with opposed moments and no net spin, and lies 0.08 eV below the state with no net spin from which the search began, which is part of its gain on relaxing.", "At a charge of +1 the defect was also relaxed from the structure and spin that it has in DD-RSH-CAM, which gave no clearly lower state that it holds tightly. At a charge of −2 the defect was also relaxed from the structure and spin that it has in DD-RSH-CAM, which gave the state that counts, whose gain on relaxing is from there.", "With r²SCAN+rVV10, VASP also relaxed the states that are stable or nearly so in a larger supercell, of 120 atoms whose images lie 16.7 Å apart, and corrected them likewise. That changed their energies by +0.28 eV at +3, +0.06 eV at +2, 0.00 eV at +1, +0.02 eV at 0, 0.00 eV at −1, +0.14 eV at −2 and +0.11 eV at −3. In that cell they and the perfect crystal were last relaxed with four k-points in place of one, which by itself changed their energies by up to 0.01 eV. HSE06 wasn't run in that cell, and its energies at those charges are given the same changes. A still larger cell might move a level by up to as much again, either way. Any other charge takes the change of the nearest one that was repeated.", "As the Fermi level rises through the gap, the defect's charge goes from +2 to +1, then 0, then −1. (+2/+1) lies 0.88 eV above the valence-band top and 0.56 eV below the conduction-band bottom. (+1/0) lies 1.07 eV above the valence-band top and 0.37 eV below the conduction-band bottom. (0/−1) lies 1.27 eV above the valence-band top and 0.18 eV below the conduction-band bottom.", "Counting from the valence-band top, the study from r²SCAN+rVV10's energies, in HSE06's gap of 1.41 eV on r²SCAN's structure, has (+3/+2) at 0.20 eV; (+2/+1) at 0.57 eV; (+1/−1) at 1.07 eV; (−1/−2) at 1.15 eV; (−2/−3) at 1.18 eV.", "At a charge of +2, with three unpaired electrons and 84% of the atoms' spin on one Co, it has 5 Se at 2.49 to 2.93 Å and 1 Sb at 2.63 Å. At a charge of +1, with two unpaired electrons and 90% of the atoms' spin on one Co, it has 3 Se at 2.39 to 2.43 Å and 2 Sb at 2.62 to 2.90 Å. At a charge of 0, with three unpaired electrons and 84% of the atoms' spin on one Co, it has 3 Se at 2.42 to 2.45 Å and 1 Sb at 2.60 Å, and one Sb atom has moved 1.7 Å away from it. At a charge of −1, with two unpaired electrons and 90% of the atoms' spin on one Co, it has 3 Se at 2.37 to 2.54 Å and 2 Sb at 2.57 to 2.88 Å, and one Sb atom has moved 1.5 Å away from it.", "At a charge of −3 it can rearrange, but the best such structure that was found misses being stable by 0.14 eV where it comes nearest: it has 3 Se at 2.34 to 2.59 Å and 3 Sb at 2.50 to 2.54 Å, and 3 Sb atoms have moved 0.7 to 0.8 Å off their sites.", "The defect's own relaxation in HSE06 gained 0.56 eV at +3, 0.05 eV at +2, 0.03 eV at +1, 0.07 eV at 0, 0.10 eV at −1, 0.07 eV at −2 and 0.22 eV at −3.", "At a charge of +1 the defect can capture a hole from the valence-band top, which frees 0.88 eV. The atoms then move, by 13.7 amu^½ Å in mass-weighted distance, and give 0.47 eV to phonons, so the emission peaks at 0.42 eV. Of that relaxation, 0.16 eV is the correction for the cell's size, mostly for the ions' polarisation beyond it. The motion and its forces are only those within the cell. By the forces that set off that motion, the phonons' mean energy is 13 meV, and so the Huang–Rhys factor is 37. That makes the band 0.18 eV wide at half its height in the cold, and 0.37 eV at 300 K. The two states' parabolas cross 0.09 eV up, which is the classical barrier to capture without light. Any error in HSE06's gap passes into these energies. Stiff modes rule the phonons' mean energy, so the Huang–Rhys factor is a lower bound. This isn't the light of a transition within Co's own d or f shells, which wasn't calculated. This hybrid's light, as it's calculated here, wasn't checked against measurement.", "Where Co has a partly filled d or f shell, its levels are less sure, since its starting structures and spins come from semilocal functionals, and a hybrid too can misplace such a shell.", "These further numbers aren't settled. A state at a charge of +4 isn't counted, since a carrier is held only weakly or loosely, and a distortion that wasn't calculated might trap it. If it is counted, then by HSE06's own states, at +4, +3, +2, +1, 0, −1, −2 and −3, the uncounted state at a charge of +4 misses being stable by 0.43 eV. The energy of so spread a hole depends on the cell. At its one k-point, the perfect crystal's highest filled level lies 0.12 eV below the valence-band top, and the hole gains up to 0.08 eV by exchange with itself.", "The charges +1 and 0 are stable by 0.10 eV at most, which is within this method's error, so they may not all be stable."], "on DD-RSH-CAM": ["Our DFT code then relaxed the perfect cell and 17 of the defect's structures in DD-RSH-CAM, on the same lattice but without dispersion forces. The perfect cell's atoms moved by up to 0.03 Å, which gained 0.07 eV, and the defect's structures were given the same moves beforehand. The valence-band top and the gap of 1.37 eV are DD-RSH-CAM's by our DFT code for the crystal's own cell, whose atoms were relaxed likewise, but on a k-mesh and with its symmetry kept. That widened the gap by 0.02 eV. DD-RSH-CAM's share of exact exchange falls from 100% at short range to 7% at long range, which is the inverse of the crystal's electronic permittivity, and is half way between at 0.4 Å.", "At each structure's end our DFT code searched for a lower electronic state, with the net spin free. The atoms were held in that search, so it can miss a state that is lower only once they have moved. At a charge of +3 it found a state 1.97 eV lower, with a net moment of 2.0 μB, which isn't counted, since a carrier is in a band or a wide orbital there, which gains too much by exchange with itself in so small a cell. At a charge of +1 the state that counts is that search's, with two unpaired electrons, and lies 0.52 eV below the state with two unpaired electrons from which the search began, which is part of its gain on relaxing. At a charge of −1 it found a state 2.55 eV lower, with a net moment of 2.0 μB, which isn't counted, since a carrier is in a band or a wide orbital there, which gains too much by exchange with itself in so small a cell. At a charge of −2 the state that counts is that search's, with three unpaired electrons, and lies 1.13 eV below the state with one unpaired electron from which the search began, which is part of its gain on relaxing. At a charge of −3 the state that counts is that search's, with two unpaired electrons, and lies 2.05 eV below the state with no net spin from which the search began, which is part of its gain on relaxing.", "At a charge of +1 the defect was also relaxed from the structure and spin that it has in HSE06, which gave no clearly lower state that it holds tightly. At a charge of −1 the defect was also relaxed from the structure and spin that it has in HSE06, which gave no clearly lower state that it holds tightly. At a charge of −2 the defect was also relaxed from the structure and spin that it has in HSE06, which gave no clearly lower state that it holds tightly. At a charge of −3 the defect was also relaxed from the structure and spin that it has in HSE06, which gave no clearly lower state that it holds tightly.", "With r²SCAN+rVV10, VASP also relaxed the states that are stable or nearly so in a larger supercell, of 120 atoms whose images lie 16.7 Å apart, and corrected them likewise. That changed their energies by +0.28 eV at +3, +0.06 eV at +2, 0.00 eV at +1, +0.02 eV at 0, 0.00 eV at −1, +0.14 eV at −2 and +0.11 eV at −3. In that cell they and the perfect crystal were last relaxed with four k-points in place of one, which by itself changed their energies by up to 0.01 eV. DD-RSH-CAM wasn't run in that cell, and its energies at those charges are given the same changes. A still larger cell might move a level by up to as much again, either way. Any other charge takes the change of the nearest one that was repeated.", "As the Fermi level rises through the gap, the defect's charge seems to go from +2 to 0, then −2. (+2/0) isn't settled, and came out 0.98 eV above the valence-band top and 0.40 eV below the conduction-band bottom. It takes more than one electron at once (negative U), and there the charge +1 lies 0.39 eV higher. (0/−2) isn't settled: at a charge of −1, a further hole may well be held like the one before it, but this method can't show by how much. Whatever that state's energy, the charges 0 and −2 cross 1.33 eV above the valence-band top and 0.04 eV below the conduction-band bottom. The charge of 0 may not be stable at all, since the state at a charge of −1 may lie lower.", "Counting from the valence-band top, the study from r²SCAN+rVV10's energies, in HSE06's gap of 1.4 eV, has (+3/+2) at 0.20 eV; (+2/+1) at 0.57 eV; (+1/−1) at 1.07 eV; (−1/−2) at 1.15 eV; (−2/−3) at 1.18 eV. That puts (+3/+2) 1.21 eV, (+2/+1) 0.84 eV, (+1/−1) 0.34 eV, (−1/−2) 0.26 eV and (−2/−3) 0.23 eV below HSE06's conduction-band bottom.", "At a charge of +2, with three unpaired electrons and 93% of the atoms' spin on one Co, it has 5 Se at 2.51 to 2.96 Å and 1 Sb at 2.70 Å, and one Sb atom has moved 0.7 Å away from it. At a charge of 0, with three unpaired electrons and 93% of the atoms' spin on one Co, it has 3 Se at 2.50 Å and 1 Sb at 2.65 Å, and one Sb atom has moved 1.8 Å away from it. At a charge of −2, with three unpaired electrons and 92% of the atoms' spin on one Co, it has 3 Se at 2.46 to 2.55 Å and 1 Sb at 2.64 Å, and one Sb atom has moved 1.9 Å away from it.", "In DD-RSH-CAM some of the charge is in a band at a charge of +4, so that state is left out.", "At a charge of +3 and 0 the run of a structure that isn't among the stable ones in r²SCAN didn't finish soundly, and is left out.", "The defect's own relaxation in DD-RSH-CAM gained 0.06 eV at +3, 0.12 eV at +2, 0.63 eV at +1, 0.26 eV at 0, 0.74 eV at −1, 1.66 eV at −2 and 2.35 eV at −3.", "The following capture's numbers are only for information, and aren't settled, since one of its two states isn't counted as stable. At a charge of +1 the defect can capture an electron from the conduction-band bottom, which frees 0.79 eV. The atoms then rearrange, by 27.8 amu^½ Å in mass-weighted distance, and give 0.82 eV to phonons, which is more than that, so it gives off no light. Of that relaxation, 0.08 eV is the correction for the cell's size, mostly for the ions' polarisation beyond it. The motion and its forces are only those within the cell. An atom moves by 1.5 Å or more, even to the nearest copy of the final structure. Any error in DD-RSH-CAM's gap passes into these energies. So this capture's relaxation may include a step from one well to another, which one pair of parabolas doesn't describe, and no phonon energy, Huang–Rhys factor, barrier or width is given. This capture is at the level (+1/0), 0.58 eV above the valence-band top and 0.79 eV below the conduction-band bottom. That isn't among the levels above, since the state at a charge of +1 misses being stable by 0.39 eV where it comes nearest. In that state, with two unpaired electrons and 77% of the atoms' spin on one Co, it has 3 Se at 2.47 Å and 1 Sb at 2.75 Å.", "Where Co has a partly filled d or f shell, its levels are less sure, since its starting structures and spins come from semilocal functionals, and a hybrid too can misplace such a shell.", "These further numbers aren't settled. Another state at a charge of −1 isn't counted, since some of the charge is in a band. If it is counted, then by DD-RSH-CAM's own states, at +4, +3, +2, +1, 0, −1, −2 and −3, the metastable (−1/−2) lies 0.08 eV below the conduction-band bottom. The energy of so spread an electron depends on the cell. At its one k-point, the perfect crystal's lowest empty level lies 0.33 eV above the conduction-band bottom, and the electron gains up to 0.11 eV by exchange with itself."]}, "run_times": ["HSE06 single point, with a search for lower states, in our DFT code, 2 runs (60 to 61 atoms): 868 to 4,777 s each on 8 vCPUs (Intel Xeon).", "HSE06 relaxation, with a search for lower states, in our DFT code, 18 runs (60 to 61 atoms): 1,085 to 19,267 s each on 8 vCPUs (AMD EPYC, Intel Xeon).", "HSE06 band edges of the host in our DFT code, 2 runs (20 atoms): 50 to 68 s each on 16 vCPUs (Intel Xeon).", "HSE06 relaxation of the host's own cell in our DFT code (20 atoms): 90 s on 8 vCPUs (AMD EPYC).", "DD-RSH-CAM single point, with a search for lower states, in our DFT code, 2 runs (60 to 61 atoms): 971 to 4,562 s each on 8 vCPUs (Intel Xeon).", "DD-RSH-CAM relaxation, with a search for lower states, in our DFT code, 18 runs (60 to 61 atoms): 1,132 to 53,005 s each on 8 vCPUs (AMD EPYC, Intel Xeon).", "DD-RSH-CAM band edges of the host in our DFT code, 2 runs (20 atoms): 86 to 98 s each on 16 vCPUs (AMD EPYC, Intel Xeon).", "DD-RSH-CAM relaxation of the host's own cell in our DFT code (20 atoms): 147 s on 8 vCPUs (AMD EPYC).", "DD-RSH-CAM relaxation, with a search for lower states, in our DFT code, which ended unfinished, 2 runs: 21,604 to 21,605 s each on 8 vCPUs (Intel Xeon).", "HSE06 single point of a reference in our DFT code (2 atoms): 239 s on 8 vCPUs (AMD EPYC).", "r²SCAN+rVV10 single point, with a search for lower states, in our DFT code, 7 runs (60 to 61 atoms): 112 to 473 s each on 8 vCPUs (AMD EPYC, Intel Xeon).", "r²SCAN+rVV10 single point of a reference in our DFT code (2 atoms): 22 s on 8 vCPUs (AMD EPYC).", "G₀W₀ of the host in our DFT code (20 atoms): 103 s on 16 vCPUs (AMD EPYC).", "G₀W₀ of a doped supercell in our DFT code (61 atoms): 150 s on 16 vCPUs (AMD EPYC)."]}